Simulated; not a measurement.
{"material": "ZnO with Mg on 33.3% of the cation sites, as a (0001) film at 0% biaxial strain", "wanted": "its permittivity, stiffness and piezoelectric constants", "series": ["ZnO with n Mg on cation sites, in a cell of 48 formula units, as a film at 0% strain: the number n changes", "ZnO with 16 Mg on cation sites, in a cell of 48 formula units, as a film: the strain changes"], "method": "Plane-wave PAW DFT in our DFT code, at 0 K, in a neutral periodic cell of 48 formula units, Zn32Mg16O48, with a smooth cutoff centred at 570 eV (510 in HSE06). Structures were searched with the learned potential PET-MAD, and relaxed on the forces of r²SCAN+rVV10. The cations are in one fixed quasi-random arrangement. The film is a bulk cell with no surfaces, whose plane is held at this strain from the same composition's stress-free wurtzite phase (positive is tensile). Its height is free. Values in r²SCAN, PBEsol and LDA are each relaxed again in that functional, on its own lattice. Gaps are between the last filled and the first empty level on four k-points that include Γ, after a search for lower electronic states, and HSE06's are on the r²SCAN+rVV10 structures. Optical permittivities and Born charges are by perturbation theory, on k-points that our DFT code refines. The ions' harmonic response, the stiffness and the Berry phases are by finite differences on a shifted 2×2×2 k-mesh.", "definitions": "Permittivities are relative and at fixed strain, stiffnesses are at fixed field, and piezoelectric constants are the proper ones. All are those of one domain, with no part from moving walls, hopping defects or a change of phase. Axis 3 is c, from a cation to the anion that it bonds along c, and the tensors are averaged about it. d33f = e33/C33 and e31f = e31 − e33·C13/C33 are a clamped film's, kt² = e33²/(e33² + ε₀·ε33·C33), and the sound speed is the longitudinal one at open circuit. Stiffnesses are the slopes of the stress in the strained state, and C13 is that of σ3. The effective polar frequency is that at which one vibration with all the Born charges' strength would give the ions' part of the permittivity. The shifts are means along axis 3, for a field or a strain along it, and linearity is tested only there. Coordinations are Hoppe's effective ones.", "known_errors": ["Mean errors of r²SCAN+rVV10 against measurements at room temperature, with marks that were set beforehand: undoped wurtzites' stiffness, 5% on 15 values (mark 10%); undoped wurtzites' piezoelectric constants, 17% on 6 values (mark 20%); undoped wurtzites' static permittivity, 8% on 5 values (mark 15%); d33 in wurtzite alloys other than AlScN, 57% on 4 values (mark 30%), which misses; their gain in d33, 37% on 6 changes with doping (mark 50%); wurtzites' optical permittivity, 12% on 11 values (mark 10%) and 37% on 5 changes with doping (mark 50%), which misses.", "For ZnO and its alloys alone, the sizes were off by these amounts: static permittivity +12 to +18% (2 values); constants e +9 to +43% (3 values); constants d +71 to +122% (2 values); stiffness −19 to +14% (5 values); optical permittivity +13 to +20% (7 values).", "Most alloys' measured values are films' or resonators', and laboratories differ by up to about half, so that error may not all be the method's. Strained films, GaN's piezoelectric constants and hosts other than AlN, GaN and ZnO weren't checked against measurements.", "Against denser k-meshes, in three alloys, the semilocal permittivities, stiffnesses and e33 moved by 0.2% at most, and the shears' e by under 2%.", "In 8 polar cells VASP, along our DFT code's patterns of shifts, differed on average by 12.6% in the ions' part of ε33, 1.2% in e33 and 0.3% in C33.", "In 12 nitride alloys, the standard deviation between two or three quasi-random arrangements was 0 to 8% in e33, 1 to 12% in d33f and 0 to 5% in ε33."], "phases": {"wurtzite": {"static_permittivity_33": {"r²SCAN+rVV10": 8.22, "r²SCAN": 8.31, "PBEsol": 9.02, "LDA": 8.49}, "static_permittivity_11": {"r²SCAN+rVV10": 7.26, "r²SCAN": 7.34, "PBEsol": 7.99, "LDA": 7.56}, "optical_permittivity_33": {"r²SCAN+rVV10": 3.73, "r²SCAN": 3.7, "PBEsol": 4.19, "LDA": 4.09}, "optical_permittivity_11": {"r²SCAN+rVV10": 3.66, "r²SCAN": 3.63, "PBEsol": 4.1, "LDA": 4.0}, "e33_C_per_m2": {"r²SCAN+rVV10": 1.45, "r²SCAN": 1.39, "PBEsol": 1.38, "LDA": 1.45}, "e31_C_per_m2": {"r²SCAN+rVV10": -0.66, "r²SCAN": -0.63, "PBEsol": -0.64, "LDA": -0.67}, "e15_C_per_m2": {"r²SCAN+rVV10": -0.49, "r²SCAN": -0.46, "PBEsol": -0.47, "LDA": -0.5}, "d33f_pm_per_V": {"r²SCAN+rVV10": 7.34, "r²SCAN": 7.05, "PBEsol": 7.26, "LDA": 7.02}, "e31f_C_per_m2": {"r²SCAN+rVV10": -1.46, "r²SCAN": -1.38, "PBEsol": -1.38, "LDA": -1.48}, "thickness_coupling_kt2_percent": {"r²SCAN+rVV10": 12.7, "r²SCAN": 11.8, "PBEsol": 11.1, "LDA": 11.9}, "C33_GPa": {"r²SCAN+rVV10": 197, "r²SCAN": 197, "PBEsol": 190, "LDA": 206}, "C11_GPa": {"r²SCAN+rVV10": 208, "r²SCAN": 207, "PBEsol": 197, "LDA": 214}, "C12_GPa": {"r²SCAN+rVV10": 124, "r²SCAN": 119, "PBEsol": 115, "LDA": 128}, "C13_GPa": {"r²SCAN+rVV10": 110, "r²SCAN": 106, "PBEsol": 102, "LDA": 115}, "C44_GPa": {"r²SCAN+rVV10": 43, "r²SCAN": 44, "PBEsol": 40, "LDA": 42}, "sound_speed_along_c_km_per_s": {"r²SCAN+rVV10": 6.86, "r²SCAN": 6.85, "PBEsol": 6.7, "LDA": 6.89}, "gap_eV": {"r²SCAN+rVV10": 2.03, "r²SCAN": 2.07, "PBEsol": 1.48, "LDA": 1.59, "HSE06": 3.34}, "lattice_constants_A": {"r²SCAN+rVV10": [3.239, 5.158], "r²SCAN": [3.247, 5.173], "PBEsol": [3.245, 5.179], "LDA": [3.205, 5.118]}, "what_explains_them_in_r²SCAN+rVV10": {"c_over_a": 1.593, "mean_u": 0.3831, "least_and_most_buckling_of_a_column_A": [0.6, 0.61], "volume_per_cation_site_A3": 23.43, "density_g_per_cm3": 4.797, "by_element": {"Zn": {"coordination": 4.0, "bond_A": 1.971, "bader_charge_e": 1.28, "born_charge_11_33_e": [2.01, 2.06], "shift_against_O_pm_per_MV_per_cm": 0.3, "shift_against_O_pm_per_percent_of_strain": 1.35}, "Mg": {"coordination": 4.0, "bond_A": 1.96, "bader_charge_e": 1.73, "born_charge_11_33_e": [1.89, 1.97], "shift_against_O_pm_per_MV_per_cm": 0.26, "shift_against_O_pm_per_percent_of_strain": 1.47}, "O": {"coordination": 4.0, "bond_A": 1.968, "bader_charge_e": -1.43, "born_charge_11_33_e": [-1.97, -2.03]}}, "mean_stress_in_the_plane_GPa": 0.0, "effective_polar_frequency_11_33_per_cm": [442, 408], "ions'_part_of_the_permittivity_33": {"linear": 4.5, "between fields of ±1 MV/cm": 4.5}, "with_the_ions_clamped": {"e33_C_per_m2": -0.49, "C33_GPa": 294}, "ions'_part_of_e33_C_per_m2": {"linear": 1.93, "between strains of ±0.5%": 1.93}}}}, "changes": {"from": "ZnO with Mg on 33.3% of the cation sites, stress-free", "the wurtzite phase's static permittivity along c": {"r²SCAN+rVV10": 0.0, "r²SCAN": -0.01, "PBEsol": 0.0, "LDA": 0.0, "methods_agree_on_the_sign": "too close to tell"}, "the wurtzite phase's e33, in C/m²": {"r²SCAN+rVV10": 0.0, "r²SCAN": 0.0, "PBEsol": 0.0, "LDA": 0.0, "methods_agree_on_the_sign": "too close to tell"}, "the wurtzite phase's d33 with its plane clamped, in pm/V": {"r²SCAN+rVV10": -0.01, "r²SCAN": 0.01, "PBEsol": 0.0, "LDA": 0.0, "methods_agree_on_the_sign": "too close to tell"}, "the wurtzite phase's thickness coupling kt², in %": {"r²SCAN+rVV10": -0.1, "r²SCAN": 0.1, "PBEsol": -0.1, "LDA": 0.0, "methods_agree_on_the_sign": "too close to tell"}, "the wurtzite phase's C33, in GPa": {"r²SCAN+rVV10": 0, "r²SCAN": 0, "PBEsol": 0, "LDA": 0, "methods_agree_on_the_sign": "too close to tell"}}, "r²SCAN+rVV10_structure_of_the_wurtzite_phase": {"cell_A": [[9.716, 0.0, 0.0], [0.0, 11.219, 0.0], [0.0, 0.0, 10.316]], "fractional_positions": {"Zn": "0.0001 0.9999 0.9981; 0.1692 0.2487 0.9995; 0.9999 0.1657 0.2484; 0.0002 0.0002 0.4988; 0.1655 0.2520 0.4997; 0.0000 0.1682 0.7492; 0.1696 0.4169 0.7512; 0.9987 0.6654 0.2493; 0.1657 0.9162 0.2509; 0.9995 0.4986 0.5010; 0.0009 0.6673 0.7512; 0.1666 0.9163 0.7504; 0.3335 0.1669 0.2524; 0.5010 0.4162 0.2515; 0.5013 0.2500 0.5015; 0.3360 0.5008 0.0026; 0.4990 0.7510 0.0001; 0.5011 0.9168 0.2502; 0.4996 0.7492 0.5002; 0.4990 0.9158 0.7509; 0.8321 0.2489 0.9994; 0.6667 0.1653 0.2503; 0.6668 0.9987 0.5008; 0.8331 0.2501 0.4998; 0.6664 0.1676 0.7504; 0.8330 0.4172 0.7513; 0.6643 0.4999 0.0007; 0.8333 0.9154 0.2498; 0.6688 0.5004 0.5005; 0.8323 0.7487 0.5007; 0.6666 0.6672 0.7509; 0.8345 0.9179 0.7499", "Mg": "0.1660 0.4162 0.2484; 0.0003 0.4998 0.9983; 0.1652 0.7503 0.0004; 0.1645 0.7503 0.4997; 0.3320 0.0007 0.0004; 0.4995 0.2514 0.0000; 0.3330 0.9997 0.4994; 0.3329 0.1659 0.7493; 0.5006 0.4177 0.7488; 0.3338 0.6682 0.2507; 0.3327 0.5001 0.4997; 0.3329 0.6661 0.7510; 0.6679 0.0001 0.9979; 0.8329 0.4163 0.2483; 0.8347 0.7503 0.9978; 0.6667 0.6676 0.2487", "O": "0.9997 0.9993 0.1904; 0.1671 0.2497 0.1915; 0.9999 0.1669 0.4406; 0.1670 0.4177 0.4392; 0.0006 0.0010 0.6908; 0.1675 0.2504 0.6916; 0.0004 0.1672 0.9410; 0.1679 0.4169 0.9436; 0.9996 0.4983 0.1891; 0.1668 0.7492 0.1914; 0.9993 0.6658 0.4417; 0.1671 0.9163 0.4423; 0.0009 0.4996 0.6932; 0.1676 0.7496 0.6908; 0.0003 0.6662 0.9425; 0.1674 0.9162 0.9422; 0.3331 0.0002 0.1916; 0.5000 0.2499 0.1908; 0.3334 0.1666 0.4441; 0.5002 0.4171 0.4440; 0.3331 0.0002 0.6903; 0.4989 0.2508 0.6937; 0.3354 0.1659 0.9399; 0.4996 0.4165 0.9394; 0.3333 0.5008 0.1949; 0.4999 0.7499 0.1922; 0.3311 0.6666 0.4418; 0.4995 0.9166 0.4420; 0.3348 0.5010 0.6902; 0.4991 0.7492 0.6922; 0.3317 0.6675 0.9419; 0.4994 0.9182 0.9427; 0.6672 0.9995 0.1889; 0.8330 0.2498 0.1915; 0.6667 0.1656 0.4418; 0.8336 0.4162 0.4391; 0.6663 0.0001 0.6927; 0.8329 0.2507 0.6912; 0.6649 0.1666 0.9423; 0.8330 0.4168 0.9431; 0.6669 0.5007 0.1926; 0.8327 0.7493 0.1887; 0.6662 0.6667 0.4394; 0.8334 0.9159 0.4414; 0.6671 0.5007 0.6919; 0.8336 0.7504 0.6925; 0.6669 0.6674 0.9430; 0.8333 0.9163 0.9412"}}, "run_times": ["one phase's search with PET-MAD, and its r²SCAN+rVV10 relaxations in our DFT code (96 atoms): 125 s on 4 vCPUs (AMD EPYC).", "one phase's search with PET-MAD, and its r²SCAN+rVV10 relaxations in our DFT code (96 atoms): 111 s on 8 vCPUs (AMD EPYC).", "one phase's r²SCAN+rVV10 relaxations in our DFT code as a clamped film, with starts and steps from PET-MAD (96 atoms): 98 s on 8 vCPUs (AMD EPYC).", "r²SCAN+rVV10 relaxations and responses to fields and strains, for 1 phase, in our DFT code (96 atoms): 112 s on one H200.", "the phases relaxed again in r²SCAN, in our DFT code, with steps from PET-MAD (96 atoms): 93 s on 8 vCPUs (AMD EPYC).", "r²SCAN relaxations and responses to fields and strains, for 1 phase, in our DFT code (96 atoms): 62 s on one H200.", "the phases relaxed again in PBEsol, in our DFT code, with steps from PET-MAD (96 atoms): 81 s on 8 vCPUs (AMD EPYC).", "PBEsol relaxations and responses to fields and strains, for 1 phase, in our DFT code (96 atoms): 67 s on one H200.", "the phases relaxed again in LDA, in our DFT code, with steps from PET-MAD (96 atoms): 88 s on 8 vCPUs (AMD EPYC).", "LDA relaxations and responses to fields and strains, for 1 phase, in our DFT code (96 atoms): 50 s on one H200.", "HSE06 single points in our DFT code, with a search for lower electronic states (96 atoms): 16 s on one H200."]}